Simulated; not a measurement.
{"formula": "LaPd4Sb", "space_group": "Cmmm", "property": "band gap", "method": {"name": "HSE06, without phonons or spin–orbit coupling, but for the values that name the coupling", "program": "dft", "known_error": "In our tests HSE06 closed several narrow gaps, of up to 0.3 eV, and an optical one of 0.75 eV. A zero can also be false where the real crystal has a lower symmetry."}, "values": {"band_gap_eV": 0.0, "band_gap_with_spin_orbit_eV": 0.0}, "structure": {"cell": {"a": 5.596, "b": 9.062, "c": 4.61}, "sites": [["La", "2a", 0, 0, 0], ["Pd", "4f", 0.25, 0.25, 0.5], ["Pd", "4i", 0, 0.3338, 0], ["Sb", "2c", 0.5, 0, 0.5]], "relaxed_in": "r²SCAN", "starting_structure": "a guess, made by putting other elements into another crystal's structure, and relaxing or resizing it with learned potentials"}, "ground_state": {"method": "r²SCAN", "program": "dft", "energy_above_hull_meV_per_atom": 0, "band_gap_eV": 0.0, "band_gap_with_spin_orbit_eV": 0.0, "magnetic_order": "none"}, "notes_on_the_results": {"notes": ["When HSE06 is made self-consistent with spin–orbit coupling, there is still no gap."]}, "run_times": {"this_property": ["HSE06 single point with band energies (6 atoms, 126 k-points, bands at 10 k-points): 2.3 min on 16 vCPUs (AMD EPYC).", "r²SCAN+SOC single point with band energies (6 atoms, 240 k-points, with a search for the band edges over many further k-points): 20 s on 16 vCPUs (AMD EPYC).", "HSE06+SOC single point with band energies (6 atoms, 126 k-points, bands at 4 k-points): 8.0 min on 16 vCPUs (AMD EPYC).", "Together these used 2.8 vCPU-hours."]}}